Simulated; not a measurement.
{"formula": "CrI3", "space_group": "R-3", "property": "magnetic ordering temperature, exchange couplings and magnons", "method": {"name": "r²SCAN+U+rVV10 (U = 1 eV on Cr) fit to collinear orders' energies, with a classical Monte Carlo", "program": "The DFT code and UppASD 6.0.2", "known_error": "On oxides and fluorides with a U it was mostly too low, and came within a quarter of the measured ordering temperature for 7 of 9 in our first test but only 1 of 11 in a second, where it gave 0.1 to 2 times the measured one, and it was far too high for a ferromagnetic iodide."}, "notes": ["The couplings are from the energies of collinear orders, with the relaxed crystal held. 14 runs were made, in cells of up to 32 atoms. The k-meshes have 16 to 50 points.", "The Curie–Weiss temperature is much rougher than an ordering temperature, and can have the wrong sign where couplings compete.", "A coupling's neighbours are the number of such pairs that an atom of its first site has, on average.", "With the same couplings, quantum spins S would have mean-field and Curie–Weiss temperatures (S + 1)/S times as large as these classical ones.", "With a U the couplings and magnons may still be too strong. Classical spins order too low, which can hide that in the temperature.", "The values leave out spin–orbit coupling.", "The remaining notes are on the crystal's structure and ground state.", "In our tests on five chlorides and bromides, the gap in r²SCAN with a U was up to 1.5 eV too narrow.", "With spin–orbit coupling a gap in r²SCAN+U+rVV10 is usually too narrow, so it needn't be nearer the real one than the gap without.", "r²SCAN+U+rVV10 can choose the wrong magnetic order, or give one to a crystal that really has none."], "caution": "Some of these results are doubtful; see the notes after them.", "values": {"curie_temperature_K": 101, "mean_field_temperature_K": 149, "curie_weiss_temperature_K": 149, "model_keeps_the_order": true, "magnon_bandwidth_meV": 42, "spin_wave_stiffness_meV_Å2": 103, "exchange_stiffness_pJ_per_m": 0.9, "mean_spins_with_what_they_induce_μB": {"Cr": 3.0}, "chief_couplings": [{"pair": "Cr–Cr", "distance_Å": 3.99, "neighbours": 3, "J_meV": 9.6}, {"pair": "Cr–Cr", "distance_Å": 6.91, "neighbours": 6, "J_meV": 0.8}, {"pair": "Cr–Cr", "distance_Å": 7.75, "neighbours": 9, "J_meV": 0.5}]}, "measured": ["Measured on CrI3 (phase not stated): Curie temperature 61 K (bulk, approximate).", "Measured on CrI3 (phase not stated): Curie temperature 45 K (two-dimensional, atomically thin layer).", "Measured on CrI3 (phase not stated): Curie temperature 45 K (2D thin layers).", "Measured on CrI3 (phase not stated): Curie-Weiss temperature 70 K (powder).", "Measured on CrI3 (phase not stated): Curie-Weiss temperature 70 K (fit above about 80 K)."], "structure": {"cell": {"a": 6.914, "c": 19.917}, "sites": [["Cr", "6c", 0, 0, 0.1663], ["I", "18f", 0.0014, 0.3518, 0.4212]], "relaxed_in": "r²SCAN+U+rVV10 (U = 1 eV on Cr)", "starting_structure": "a calculated one from the Open Quantum Materials Database"}, "ground_state": {"method": "r²SCAN+U+rVV10", "program": "dft", "energy_above_hull_meV_per_atom": 0, "magnetic_order": "ferromagnetic"}, "notes_on_the_results": {"notes": ["They are fitted to E = −Σ J e·e over pairs of unit vectors, so a positive J favours parallel spins. There are 6 couplings, out to 8.0 Å, which take in those of longer bonds. Of the couplings, 2 are too small to tell from none, and taken as none. The fit misses the energies by 0.34 meV per spin, where those energies span 32 meV per spin. So large a misfit could hide weak couplings that matter, so the results are rough.", "All of one atom's couplings add up to: Cr +38.5 meV.", "In the model this order is stable against every small turn, so no spiral, canting or other order lies lower.", "The magnons are from linear spin-wave theory without anisotropy. Their stiffness is the geometric mean of three principal values that run from 66 to 130 meV Å²."]}, "run_times": {"this_property": ["r²SCAN+U+rVV10 single point, 2 runs (8 atoms, 50 k-points, spin-polarised): 14 to 21 s each on 4 vCPUs (AMD EPYC).", "r²SCAN+U+rVV10 single point, 12 runs (spin-polarised): from 7 s (16 atoms, 25 k-points) to 16 s (16 atoms, 18 k-points) on 16 vCPUs (AMD EPYC), summing to 2.1 min.", "UppASD, classical Heisenberg Monte Carlo temperature scan with the model's ground state and spin waves (2 spins and 18 couplings per cell, supercells of some thousands of spins): 19 s on 16 vCPUs (AMD EPYC).", "Together these used 41 vCPU-minutes."]}}